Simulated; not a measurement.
{"formula": "SrZn2Sb2", "space_group": "P-3m1", "property": "point defect", "of": {"defect": "Zn vacancy"}, "method": {"name": "HSE06 supercell at one k-point, with the atoms held where r²SCAN+rVV10 left them after a search in PBEsol, and corrected for its size", "program": "VASP 6.6.1, with our DFT code for the band gap and the permittivities, and pydefect 0.10.1 for the correction", "known_error": "This sort of defect wasn't checked systematically, but donors' levels deeper than 0.1 eV were 0.3 eV from measured ones on average, and anion vacancies' 0.5 eV; those tests had no host whose gap r²SCAN closes."}, "notes": ["At a charge of 0 or above, the vacancy's holes can bond the anions around it in many ways. So further starting structures brought those anions together, or moved one towards the empty site. The most promising new structures, if any, were also relaxed in r²SCAN+rVV10, and count where it finds them clearly lower. A still lower one isn't ruled out.", "A shallow level's depth isn't the hybrid's own, since the model takes its mass and permittivity from the study in r²SCAN."], "caution": "Some of these results are doubtful; see the notes after them.", "structure": {"cell": {"a": 4.486, "c": 7.684}, "sites": [["Sr", "1a", 0, 0, 0], ["Zn", "2d", "1/3", "2/3", 0.3669], ["Sb", "2d", "1/3", "2/3", 0.729]], "relaxed_in": "r²SCAN+rVV10", "starting_structure": "a measured one from the Crystallography Open Database"}, "values": {"host_band_gap_eV": 0.38, "stable_charges": [0, -1, -2], "transition_levels": [{"charges": "0/-1", "above_valence_band_eV": 0.01, "below_conduction_band_eV": 0.36, "kind": "shallow acceptor"}, {"charges": "-1/-2", "above_valence_band_eV": 0.05, "below_conduction_band_eV": 0.33, "kind": "shallow acceptor"}]}, "ground_state": {"method": "r²SCAN+rVV10", "program": "our DFT code", "energy_above_hull_meV_per_atom": 0, "magnetic_order": "none"}, "notes_on_the_results": {"notes": ["Charges from +2 to −2 were calculated, in a supercell of 50 atoms whose images lie 10.9 Å apart. There, at one mean-value k-point, away from Γ, VASP relaxed 16 defect structures with PBEsol, and then, with r²SCAN+rVV10, the best at each charge that the defect held. A relaxation stops, often at its first step in the second functional, once it is predicted to gain under 4 meV more in the first or 8 meV in the second, and that gain is counted. One that runs out of steps may have up to 50 meV left. The size correction (after Kumagai and Oba) uses a static permittivity of 18 to 21 by axis, from our DFT code's perturbation theory with r²SCAN. That functional gives this crystal next to no gap, so the permittivity is a rough one, from a coarse k-mesh that avoids the points of high symmetry.", "VASP then ran HSE06 on two of the defect's structures and on the perfect cell, with the atoms held. Those are the states that were stable in r²SCAN or might become so, and the hybrid hasn't tested any other charge. The valence-band top is the perfect cell's highest level, moved by r²SCAN's step from its k-point to the true top, and the gap of 0.4 eV is HSE06's by our DFT code. Spin–orbit coupling is left out, and may narrow that gap by up to a few tenths of an eV.", "As the Fermi level rises through the gap, the defect's charge goes from 0 to −1, then −2. (0/−1) is shallow: no deeper state of its hole was found, and a hydrogen-like model with a calculated band mass of 0.33 free-electron masses binds it by roughly 0.013 eV. (−1/−2) is shallow: no deeper state of its hole was found, and a hydrogen-like model with a calculated band mass of 0.33 free-electron masses binds it by roughly 0.05 eV. No positive state was found to be stable in the gap.", "Counting from the valence-band top, the study from r²SCAN+rVV10's energies, in the same gap, has (0/−1) shallow, about 0.013 eV from the valence-band top by a hydrogen-like model; (−1/−2) shallow, about 0.05 eV from the valence-band top by a hydrogen-like model.", "At a charge of −2, its 4 nearest Sb (at first 2.69 to 2.78 Å away) move by up to 0.2 Å outwards and 0.1 Å inwards.", "In HSE06 some of the charge is in a band at a charge of −1, so that state is left out.", "These further numbers aren't settled. A state at a charge of −1 isn't counted, since some of the charge is in a band. If it is counted, then by HSE06's own states, at −1 and −2, (−1/−2) lies 0.15 eV above the valence-band top. The energy of so spread a hole depends on the cell. At its one k-point, the perfect crystal's highest filled level lies 0.30 eV below the valence-band top, and the hole gains up to 0.10 eV by exchange with itself.", "With so narrow a gap in r²SCAN the bands are far from parabolic, so the band mass is rough, and so is a shallow level's depth.", "In r²SCAN+rVV10 the crystal's bands meet or nearly do, so its step to the valence-band top is rough.", "The remaining notes are on the crystal's structure and ground state.", "Learned potentials relaxed some other structures of this formula and put them higher, and DFT didn't calculate them, so one may still be lower.", "The ground state's bands, in r²SCAN+rVV10, touch or overlap only slightly, and that functional can close a real gap."]}, "run_times": {"this_property": ["Our DFT code, r²SCAN single point, 2 runs (5 atoms): 6 s (75 k-points) and 9 s (847 k-points) on 4 vCPUs (AMD EPYC).", "Our DFT code, r²SCAN single point with band energies, 2 runs (5 atoms, 375 k-points): 7 s (bands at 9 k-points) and 15 s (bands at 203 k-points) on 4 vCPUs (AMD EPYC).", "Our DFT code, r²SCAN single point with band energies (5 atoms, 375 k-points, bands at 679 k-points): 8 s on 16 vCPUs (AMD EPYC).", "Our DFT code, HSE06 single point with band energies, 4 runs (5 atoms, 144 k-points): from 32 s (bands at 1 k-point) to 52 s (bands at 4 k-points) on 16 vCPUs (AMD EPYC), summing to 3.0 min.", "Our DFT code, r²SCAN single point with band energies (5 atoms, 196 k-points, bands at 4 k-points): 6 s on 4 vCPUs (AMD EPYC).", "Our DFT code, r²SCAN DFPT permittivity and Born charges with their ground state (5 atoms, 75 k-points): 2.4 min on 4 vCPUs (AMD EPYC).", "Our DFT code, r²SCAN DFPT Γ-point phonons with their ground state (5 atoms, 75 k-points): 4.7 min on 4 vCPUs (AMD EPYC).", "pydefect, finite-size charge corrections, 12 runs: 2 to 4 s each on 4 vCPUs (AMD EPYC), summing to 32 s.", "Its runs, timed or not, include those on the perfect crystal, and the semilocal search for the defect's structures."]}}